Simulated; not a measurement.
{"material": "amorphous Si₅₈Al₂₄Y₁₈ oxide", "family": "silicate, aluminate and oxynitride glasses", "design": {"Al": 24, "Mg": 0, "Sr": 0, "La": 0, "Y": 18, "Sc": 0, "Ta": 0, "Ti": 0, "nitrogen": 0}, "nominal_atomic_percent": {"Si": 20.79, "Al": 8.6, "Y": 6.45, "O": 64.16}, "method": "A learned potential (a NEP fitted to r²SCAN) cooled 16 melts of about 399 atoms from 3816 K at 7 K/ps in LAMMPS. Anions were kept from pairing in the melts, and any percentage of N in the name is of the anions. The densities and neighbours are the potential's, at 300 K, over the 16 that stayed amorphous. The mean coordination counts the anions around a cation, which lie within 2.4 Å of Al, 2.1 Å of Si and 3 Å of Y. The neighbours are counted in the same way. The rest are means over small cells, which the potential quenched faster. r²SCAN in the DFT code relaxed the atoms without spin, in a cell whose volume the potential had set, and HSE06 was run on the result. A gap lies between a cell's highest filled and lowest empty levels at Γ, so tail and defect states count. The formation energy is from the elements' crystals and O₂ and N₂ molecules, with no correction. The quench is many orders of magnitude faster than any real melt's, and the glass has no hydrogen or pores, so a deposited film may be denser or lighter. This composition may crystallise or unmix when it is really melted.", "check_against_measurements": {"summary": "This method's density was compared with 56 measurements on bulk silicate, aluminate and oxynitride glasses, of which 23 were new after the potential's last refit. It was 4% low on average and 11% low at worst, in the only glass with Ta, and a change between two glasses was off by 3.7% (root mean square). Only one glass had Ti, and every one with nitrogen also had Mg, Sr, Sc, Y or La. The number density is the same quantity over the known mean mass, so it has the same errors. No deposited film was compared, and nor was any gap, formation energy or coordination number.", "properties": {"density": {"bar": "met", "least_change_taken_as_resolved": "8%"}, "number density": {"bar": "met", "least_change_taken_as_resolved": "8%"}}}, "density_g_per_cm3": {"mean": 2.878, "standard_error": 0.01}, "atoms_per_nm3": {"mean": 71.731, "standard_error": 0.253}, "mean_coordination": {"mean": 4.479, "standard_error": 0.01}, "formation_energy_ev_per_atom": {"mean": -3.103, "standard_error": 0.005}, "r2scan_gap_ev": {"mean": 4.548, "standard_error": 0.09}, "hse06_gap_ev": {"mean": 5.65, "standard_error": 0.088}, "each_glass_density_g_per_cm3": [2.923, 2.874, 2.858, 2.954, 2.869, 2.806, 2.888, 2.88, 2.851, 2.934, 2.898, 2.841, 2.855, 2.905, 2.887, 2.82], "neighbours": {"Al": {"O": {"number": 4.157, "distance_angstrom": 1.789}}, "Si": {"O": {"number": 4.005, "distance_angstrom": 1.631}}, "Y": {"O": {"number": 6.439, "distance_angstrom": 2.38}}}, "small_cells": {"asked": 6, "relaxed": 6, "with_hse06": 6, "whose_relaxation_ended_early": 0, "with_crystalline_order": 0}, "run_times": ["a learned potential's quench at 7 K/ps in LAMMPS, 4 melts to a run, 4 runs (399 atoms): 3,519 to 4,488 s each on 4 vCPUs (AMD EPYC).", "a learned potential's quench of 6 small cells in LAMMPS (81 atoms): 326 s on 4 vCPUs (AMD EPYC).", "r²SCAN relaxation, 6 runs (78 to 81 atoms): 34 to 111 s each on 16 vCPUs (Intel Xeon).", "r²SCAN single point, 6 runs (78 to 81 atoms): 7 to 17 s each on 16 vCPUs (Intel Xeon).", "HSE06 single point, 6 runs (78 to 81 atoms): 18 to 52 s each on 16 vCPUs (Intel Xeon)."]}